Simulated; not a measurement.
{"formula": "BaCuBr4", "space_group": "I-4m2", "property": "refractive index and optical absorption", "method": {"name": "r²SCAN+rVV10 by independent particles, moved to HSE06's gap, without excitons, local fields, phonons or spin–orbit coupling", "program": "dft", "known_error": "We have no test on magnets, and in our tests on 54 other crystals with direct gaps over 1.2 eV, it missed the refractive index measured below the gap by 3% on average."}, "notes": ["The onsets share the error of HSE06's gap. In our tests on 44 magnetic insulators of 3d metals, HSE06 missed the measured gap, mostly an edge of absorption, by 0.7 eV on average, and was usually too wide.", "The remaining notes are on the crystal's structure and ground state.", "Without a U, the gap in r²SCAN+rVV10 of a compound with moments on an open d shell can be several times too narrow.", "r²SCAN+rVV10 can choose the wrong magnetic order, or give one to a crystal that really has none."], "caution": "Some of these results are doubtful; see the notes after them.", "values": {"refractive_index_at_long_wavelengths": 1.91, "electronic_permittivity": 3.67, "refractive_index_at_589_nm": 2.44, "refractive_index_at_589_nm_by_polarisation": {"across c": 2.73, "along c": 1.7}, "birefringence_at_long_wavelengths": 0.349, "birefringence_at_589_nm": 1.032, "abbe_number": null, "onset_of_direct_absorption_at_1_per_μm_eV": 2.22, "onset_above_band_gap_eV": 0.09, "onset_of_direct_absorption_at_10_per_μm_eV": 2.23, "direct_absorption_at_589_nm_per_μm": 0, "efficiency_of_an_ideal_solar_cell_0.5_μm_thick_by_direct_absorption_percent": 17.2}, "structure": {"cell": {"a": 7.373, "c": 7.938}, "sites": [["Ba", "2a", 0, 0, 0], ["Cu", "2c", 0, 0.5, 0.25], ["Br", "8h", 0.2324, 0.7324, 0.25]], "relaxed_in": "r²SCAN+rVV10", "starting_structure": "a calculated one from the Alexandria database"}, "ground_state": {"method": "r²SCAN+rVV10", "program": "dft", "energy_above_hull_meV_per_atom": 124, "magnetic_order": "antiferromagnetic"}, "notes_on_the_results": {"notes": ["Every transition is moved up by 1.23 eV, which makes the least direct gap 2.22 eV, as in HSE06. The band gap in HSE06 is 2.13 eV, and without phonons nothing is absorbed between the two.", "The transition across r²SCAN+rVV10's least direct gap is weak: its Kane energy 2|p|²/m is 0.02 eV, as a mean over polarisations (0.03 across c and 0.00 along c). No transition at that point up to 3.0 eV higher has a mean Kane energy of 1 eV. But absorption is strong just above that gap, so the transition across the least direct gap doesn't describe the edge.", "Some polarisation reaches 1 per μm at 2.22 eV, and at 5.98 eV all of them do, a spread of 3.76 eV. By axis, it is first reached at 2.22 eV across c and 5.98 eV along c. In between, the strongest absorption falls back to 0.75 per μm, at 5.46 eV.", "Up to 9 eV, the mean ε₂, smoothed by 0.1 eV, has 6 peaks, of which the lowest in energy and the most prominent are 4.5 at 2.3 eV, 1.7 at 3.5 eV, 2.3 at 5.0 eV and 4.9 at 8.7 eV.", "The mean index doesn't rise from 656 nm to 486, where it is 2.16 and 1.53, so it has no Abbe number.", "Sunlight (AM1.5G) offers 11.8 mA/cm² above the band gap of 2.13 eV, of which a film 500 nm thick on a mirror, with no reflection at its front, absorbs 10.2 by direct transitions. With only the radiative loss of a perfect absorber with that gap, a film's efficiency would be 17.2%. That is as uncertain as the absorption near the edge.", "The shift exceeds the gap that it corrects, so the strength of the absorption near the edge is uncertain. Where that absorption is strong, the index is uncertain too, even at long wavelengths. In a magnet one shift for all transitions is crude, and those within an ion's own shell, which colour many such crystals, are missing.", "The order of its spins splits polarisations that the given structure makes alike, so the spread of the onsets is unsure, and the birefringence may owe something to that order."]}, "run_times": {"this_property": ["HSE06 single point with band energies (12 atoms, 18 k-points, bands at 5 k-points, spin-polarised): 43 s on 16 vCPUs (Intel Xeon).", "r²SCAN+rVV10 single point with independent-particle optics (12 atoms, 96 k-points, 48-point k-mesh for the optics, 141 bands, k·p interpolation between the k-points, spin-polarised): 77 s on 16 vCPUs (Intel Xeon).", "r²SCAN+rVV10 single point with independent-particle optics (12 atoms, 96 k-points, 1 k-point for the optics, 31 empty bands, spin-polarised): 41 s on 16 vCPUs (Intel Xeon).", "Together these used 43 vCPU-minutes."]}}